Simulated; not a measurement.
{"property": "binding energies and charge levels of a defect pair", "host": "monoclinic ZrO₂", "formula": "ZrO2", "space_group": "P2_1/c", "defect": "Y on a site of Zr next to an interstitial H", "symbol": "Y_Zr–H_i", "method": "The defects' values and the gaps are calculated by DFT, and not measured. The main ones are the hybrid HSE06's, with PBE0's and r²SCAN's beside them where those were obtained. The program is the DFT code, a plane-wave PAW code, at 420 eV, with one mean-value k-point in each supercell. In every functional the cell is held at r²SCAN's lattice, and the host's sites and the distances between them are r²SCAN's. At each charge r²SCAN relaxed many starts in the small cell (sites, bonds made or broken, spins and random moves), and the best of those in the main cell. HSE06 then relaxed the best few at the charges that might be stable, with further starts where a carrier might settle on one atom. PBE0, whose gap is wider, relaxed HSE06's lowest states again. Charged cells have Kumagai and Oba's correction (Phys. Rev. B 89, 195205), by our own code, with the static permittivity. Band edges are the perfect crystal's in the same functional, a hybrid's from a coarse mesh plus r²SCAN's change to a fine one, and they aren't shifted to the measured gap. As a check of the size, r²SCAN's lowest structures were relaxed again in the large cell. There is no spin–orbit coupling, dispersion term or vibrational energy. Each run's spin is collinear and fixed. Open shells with no net spin were tried only on dangling bonds in a covalent crystal, or where some moments had turned over by themselves. Holes on separate anions were mostly tried only with parallel spins, so their net spin is undecided.", "known_error": "Against 60 measured levels of pairs, most of them in Si and none a deep one in an oxide, this method's HSE06 missed by 0.09 eV on average and by at most 0.42, so close levels or spins may be in the wrong order, and 14 of the 60 came out metastable or at or beyond a band's edge. Against 18 measured binding energies HSE06 missed by 0.21 eV on average and by at most 0.74, nearly always binding too strongly. Other functionals' values weren't checked against measurements. Levels in wide-gap oxides and nitrides are probably less sure, since they move with the share of exact exchange. The large cell moved about 95% of r²SCAN's levels and bindings by 0.09 eV or less, though it tends to move a layered host's further. Searching 61 defects again, with three times the random moves, found a lower state in HSE06 for 5 of them, by 0.2 to 0.5 eV, and at 7 of 183 stable charges.", "definitions": "The two parts are nearest neighbours of their kinds of site, and an interstitial lies beside its partner or on an atom beside it. A binding energy is the separate parts' energy less the pair's, so it's positive where they attract. At a fixed charge the parts share it in the cheapest way that their counted states allow, which may leave a hole (h⁺) or an electron (e⁻) to the crystal. At a given Fermi level each has its own stable charge, and electrons come and go at that level. A neutral defect is the lowest of its neutral state and its charged ones with their carriers given to the crystal, at the band's edge or self-trapped. Each charge has the lowest sites, shape and spin that were found for it, so a level may join states on unlike sites. Levels are thermodynamic. Stable charges, structures and unlabelled values are HSE06's. A level at or just beyond an edge is of a localised state, and may lie inside the real gap, above all where HSE06's is too narrow. Another functional's values are for the same charges, from its own valence band, and may lie outside its own gap. They're left out where no such state was obtained in it, or its lowest isn't counted. A state isn't counted if a carrier has over 30% of its weight spread on the far half of the atoms, so shallow, hydrogen-like levels are missing, and such a donor or acceptor shows as charged across the gap. Nor is one in which the host breaks down at an extreme charge, by joining its anions with more holes than the parts bring or by further atoms leaving their sites, though most that have a milder charge's shape do count, as do most pairs with v_O at +2. Such states weren't searched in full. A state's energy is its cell's less the perfect cell's, with its electrons exchanged at the valence band's top and no reservoir for its atoms. Its nearest atoms are in Å from its middle. An atom's moment is the spin in its share of the cell, which can be a neighbour's dangling bond's. A small v is a vacancy.", "notes_with_values_in_HSE06_unless_they_name_another_method": ["Some of these results are doubtful; see the notes after them."], "band_gap_eV": {"HSE06": 5.21, "PBE0": 5.97, "r2SCAN": 4.16}, "binding_energies": {"at_fixed_charge": [{"reaction": "Y_Zr(0) + H_i(+1) → Y_Zr–H_i(+1)", "binding_eV": {"HSE06": 0.21, "PBE0": 0.2}}, {"reaction": "Y_Zr(-1) + H_i(+1) → Y_Zr–H_i(0)", "binding_eV": {"HSE06": 0.34, "PBE0": 0.34, "r2SCAN": 0.34, "r2SCAN_in_the_large_cell": 0.35}}, {"reaction": "Y_Zr(-1) + H_i(-1) → Y_Zr–H_i(-2)", "binding_eV": {"HSE06": -0.1, "PBE0": -0.1, "r2SCAN": -0.08, "r2SCAN_in_the_large_cell": -0.08}}], "by_fermi_level_in_HSE06": [{"fermi_level": "the host's own trapped hole's", "reaction": "Y_Zr(+1) + H_i(+1) + e⁻ → Y_Zr–H_i(+1)", "binding_eV": {"HSE06": 0.08}}, {"fermi_level": "mid-gap", "reaction": "Y_Zr(-1) + H_i(+1) → Y_Zr–H_i(0)", "binding_eV": {"HSE06": 0.34}}, {"fermi_level": "the conduction band's bottom", "reaction": "Y_Zr(-1) + H_i(-1) → Y_Zr–H_i(-2)", "binding_eV": {"HSE06": -0.1}}], "between_neutral_defects_in_HSE06": {"binding_eV": {"HSE06": 4.87}, "with_their_carriers_in_the_crystal": []}}, "stable_charges_in_HSE06": [1, 0, -2], "charge_transition_levels": [{"transition": "(+1/0)", "above_valence_band_eV": {"HSE06": 0.35, "PBE0": 0.72}, "below_conduction_band_in_HSE06_eV": 4.86}, {"transition": "(0/-2)", "above_valence_band_eV": {"HSE06": 4.22, "PBE0": 4.61, "r2SCAN": 3.44, "r2SCAN_in_the_large_cell": 3.44}, "below_conduction_band_in_HSE06_eV": 0.99}], "levels_of_metastable_charges_between": [{"transition": "(0/-1)", "above_valence_band_eV": {"HSE06": 5.11}, "below_conduction_band_in_HSE06_eV": 0.1}, {"transition": "(-1/-2)", "above_valence_band_eV": {"HSE06": 3.33}, "below_conduction_band_in_HSE06_eV": 1.88}], "parts_alone": {"Y_Zr": {"stable_charges_in_HSE06": [1, 0, -1], "charge_transition_levels": [{"transition": "(+1/0)", "above_valence_band_eV": {"HSE06": 0.31, "PBE0": 0.68}, "below_conduction_band_in_HSE06_eV": 4.9}, {"transition": "(0/-1)", "above_valence_band_eV": {"HSE06": 0.48, "PBE0": 0.86}, "below_conduction_band_in_HSE06_eV": 4.73}]}, "H_i": {"stable_charges_in_HSE06": [1, -1], "charge_transition_levels": [{"transition": "(+1/-1)", "above_valence_band_eV": {"HSE06": 4.0, "PBE0": 4.39, "r2SCAN": 3.23, "r2SCAN_in_the_large_cell": 3.23}, "below_conduction_band_in_HSE06_eV": 1.21}], "levels_of_metastable_charges_between": [{"transition": "(+1/0)", "above_valence_band_eV": {"HSE06": 5.01}, "below_conduction_band_in_HSE06_eV": 0.2}, {"transition": "(0/-1)", "above_valence_band_eV": {"HSE06": 2.99}, "below_conduction_band_in_HSE06_eV": 2.22}]}}, "states": [{"method": "HSE06", "charge": 1, "stable_for_fermi_levels_eV": [0.0, 0.35], "net_spin_μB": 1, "structure": "One H lies between the sites, with 1 O at 0.97 Å. One Y lies on a 7-fold site of Zr, with 7 O at 2.16 to 2.47 Å and 1 H at 2.77 Å. Those two atoms are 2.77 Å apart. Its largest moments, in μB, are 0.53 on O and 0.43 on O.", "energy_eV": {"HSE06": 319.116}, "of_which_Kumagai_Oba_correction_eV": 0.08, "nearest_atoms": ["H 0.41 1.32 -0.06", "Y -0.41 -1.32 0.06", "O 0.78 0.53 -0.48", "O 1.37 2.90 0.35", "O 1.50 -2.27 0.42", "O -1.10 -2.78 -1.42", "O -1.52 -2.83 1.32", "O -1.00 2.54 -1.35", "O -1.94 -0.01 1.11", "O -1.46 -0.11 -1.65", "Zr 2.73 1.47 -0.37", "O 0.45 -0.49 2.23", "O -1.44 2.51 1.26", "Zr 0.07 1.02 -2.63", "O 1.84 2.08 -2.26", "Zr -0.34 4.07 0.05", "O 0.10 0.16 4.42"], "next_state_found": {"method": "HSE06", "higher_by_eV": {"HSE06": 0.09}, "net_spin_μB": 1, "structure": "One H lies between the sites, with 1 O at 0.97 Å. One Y lies on a 7-fold site of Zr, with 7 O at 2.16 to 2.37 Å and 1 H at 2.72 Å. Those two atoms are 2.72 Å apart. Its largest moments, in μB, are 0.82 on O."}}, {"method": "HSE06", "charge": 0, "stable_for_fermi_levels_eV": [0.35, 4.22], "net_spin_μB": 0, "structure": "One H lies between the sites, with 1 O at 0.97 Å. One Y lies on a 7-fold site of Zr, with 7 O at 2.16 to 2.36 Å and 1 H at 2.71 Å. Those two atoms are 2.71 Å apart.", "energy_eV": {"HSE06": 319.461}, "of_which_Kumagai_Oba_correction_eV": 0, "nearest_atoms": ["H 0.40 1.29 -0.07", "Y -0.40 -1.29 0.07", "O 0.79 0.54 -0.56", "O 1.37 2.90 0.35", "O 1.49 -2.29 0.37", "O -1.11 -2.78 -1.43", "O -1.54 -2.83 1.31", "O -2.00 -0.03 1.10", "O -1.01 2.55 -1.35", "O 0.44 -0.50 2.04", "Zr 2.73 1.48 -0.38", "O -1.48 -0.10 -1.66", "O -1.43 2.47 1.27", "Zr 0.06 1.03 -2.64", "O 1.83 2.10 -2.27", "Zr -0.35 4.06 0.05"], "next_state_found": {"method": "HSE06", "higher_by_eV": {"HSE06": 0.08}, "net_spin_μB": 0, "structure": "One H lies between the sites, with 1 O at 0.98 Å. One Y lies on a 7-fold site of Zr, with 7 O at 2.21 to 2.29 Å and 1 H at 2.36 Å. Those two atoms are 2.36 Å apart."}}, {"method": "HSE06", "charge": -1, "stable_for_fermi_levels_eV": null, "net_spin_μB": 1, "structure": "One H lies between the sites, with 1 O at 0.97 Å. One Y lies on a 7-fold site of Zr, with 7 O at 2.16 to 2.36 Å and 1 H at 2.75 Å. Those two atoms are 2.75 Å apart. Its largest moments, in μB, are 0.36 on Zr.", "energy_eV": {"HSE06": 324.573}, "of_which_Kumagai_Oba_correction_eV": 0.049}, {"method": "HSE06", "charge": -2, "stable_for_fermi_levels_eV": [4.22, 5.21], "net_spin_μB": 0, "structure": "One Y lies on a 7-fold site of Zr, with 7 O at 2.17 to 2.44 Å and 1 H at 2.36 Å. One H lies between the sites, with 2 Zr at 1.97 to 2.05 Å, 4 O at 2.11 to 2.34 Å and 1 Y at 2.36 Å. Those two atoms are 2.36 Å apart.", "energy_eV": {"HSE06": 327.9}, "of_which_Kumagai_Oba_correction_eV": 0.287, "nearest_atoms": ["Y -0.11 -0.07 1.17", "H 0.11 0.07 -1.17", "Zr 0.34 2.02 -1.36", "Zr -1.79 -0.42 -1.78", "O -1.50 1.19 -0.39", "O 1.76 0.83 -2.34", "O 1.13 1.57 0.48", "O 1.72 -1.20 1.59", "O -0.86 -1.68 -0.20", "O 0.72 0.68 3.20", "O -1.73 1.15 2.31", "O -0.77 1.08 -3.09", "O -1.27 -1.65 2.50", "O -0.29 -1.61 -2.85", "O 2.04 -1.91 -1.09", "Zr 0.81 -0.01 -4.06"], "next_state_found": {"method": "HSE06", "higher_by_eV": {"HSE06": 0.57}, "net_spin_μB": 0, "structure": "One O lies between the sites, with 2 Zr at 2.02 to 2.21 Å, 1 H at 2.22 Å, 1 Y at 2.25 Å and 3 O at 2.41 to 2.62 Å. One Y lies on a 7-fold site of Zr, with 7 O at 2.19 to 2.46 Å and 1 H at 2.34 Å. One H lies between the sites, with 2 Zr at 2.04 to 2.11 Å, 2 O at 2.22 Å and 1 Y at 2.34 Å. A 3-fold site of O is empty, 1.39 Å from the O, 1.84 Å from the Y and 0.90 Å from the H."}}], "search": {"charges_tried": [-4, -3, -2, -1, 0, 1, 2], "r2SCAN_relaxations_in_the_small_cell": 446, "r2SCAN_relaxations_in_the_main_cell": 35, "HSE06_relaxations": 21}, "host_crystal": {"lattice": "relaxed in r²SCAN", "primitive_cell_Å": ["5.1540 0.0000 -0.0098", "0.0000 5.2256 0.0000", "-0.8618 0.0000 5.2606"], "atoms_Å": ["Zr 0.9036 0.2201 1.5249", "Zr 3.3885 5.0055 3.7259", "Zr 3.8195 2.8328 1.0956", "Zr 0.4727 2.3927 4.1552", "O -0.1904 3.8812 2.7459", "O 4.4826 1.3444 2.5049", "O 4.0516 1.2684 5.1352", "O 0.2405 3.9572 0.1156", "O 1.6574 0.8734 3.4432", "O 2.6348 4.3522 1.8076", "O 2.2039 3.4861 4.4379", "O 2.0883 1.7394 0.8129"], "static_permittivity_in_r2SCAN_xx_yy_zz": [22.5, 21.0, 16.8], "supercells": {"small": {"atoms": 72, "nearest_image_Å": 9.6}, "main": {"atoms": 144, "nearest_image_Å": 12.5, "matrix": [[-1, -2, -1], [1, -2, 1], [-2, 1, 1]], "k_point": [0.23, -0.23, 0.208]}, "large": {"atoms": 288, "nearest_image_Å": 16}}}, "notes_on_the_results": {"notes_with_values_in_HSE06_unless_they_name_another_method": ["Y_Zr–H_i(+2) has a state in which atoms of the host have joined or left their sites to take the further holes, which isn't counted. It would lie under the less positive charges for a Fermi level below 0.63 eV.", "Y_Zr(+1) has a state in which atoms of the host have joined or left their sites to take the further holes, which isn't counted. It would lie under the less positive charges for a Fermi level below 0.91 eV. The state that is given lies 1.03 eV above it.", "Y_Zr(+2) has a state in which atoms of the host have joined or left their sites to take the further holes, which isn't counted. It would lie under the less positive charges for a Fermi level below 0.67 eV.", "In HSE06 the host traps a hole by itself, 0.17 eV from the band's edge, so a further one that a defect holds no more than 0.05 eV deeper isn't counted."]}, "run_times": ["search of many r²SCAN relaxations, four at a time, in the small cell, 10 runs (72 to 73 atoms): 729 to 1,297 s each on 16 vCPUs (AMD EPYC, Intel Xeon).", "r²SCAN relaxation, in the main cell, 36 runs: 36 to 253 s each on 8 vCPUs (AMD EPYC).", "HSE06 band edges, in the primitive cell (12 atoms): 15 s on 32 vCPUs (AMD EPYC).", "r²SCAN band edges, in the primitive cell, 2 runs (12 atoms): 4 to 33 s each on 32 vCPUs (AMD EPYC).", "HSE06 relaxation, in the main cell, 22 runs: 6 to 38 s each on one H100.", "r²SCAN relaxation, in the large cell, 3 runs: 4 to 6 s each on one H100.", "PBE0 relaxation, in the main cell, 5 runs: 5 to 16 s each on one H100.", "PBE0 band edges, in the primitive cell (12 atoms): 13 s on 32 vCPUs (AMD EPYC)."]}